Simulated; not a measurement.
{"formula": "La5Sc4Sn4", "space_group": "I4/m", "property": "Mössbauer parameters", "of": {"nucleus": "119Sn"}, "method": {"name": "r²SCAN", "program": "dft", "known_error": "In our tests its isomer shifts missed 27 measured ones by 0.12 mm/s on average, and its splittings were typically a quarter off, and too large for tin(II)."}, "notes": ["The parameters are for atoms at rest. Velocities are for the γ ray of 23.87 keV. The splitting has the sign of eQVzz, for the excited level's tabulated quadrupole moment Q of −132 mb (Stone, IAEA, INDC(NDS)-0833, 2021).", "The hyperfine field rests on the calculated magnetic order, leaves out its orbital and dipolar parts, and isn't given as a value. At Sb in Pd₂MnSb it was 15% too large (Phys. Rev. C 13, OSTI 7362589).", "The isomer shift is against CaSnO₃ or SnO₂, from the density at the nucleus by a straight line that is fitted to the measured shifts of 27 sites. How well it ranks similar crystals hasn't been tested.", "Spin–orbit coupling is left out, which can move the gradients at and beside Sn. In our tests it moved some heavy elements' by next to nothing, and Bi's in Bi₂Se₃ by over half.", "The gradients are those of the magnetic state, whose order, uneven filling of the orbitals or slight distortion can give a site a gradient or an asymmetry that the structure's symmetry forbids.", "Where the asymmetry is near 1, the signs and Vzz's axis say little.", "The remaining notes are on the crystal's structure and ground state.", "r²SCAN can give a metal moments that are too large, or that the real one lacks, and can choose the wrong order."], "caution": "The crystal's structure or ground state is in some doubt; see the notes after the results.", "structure": {"cell": {"a": 13.219, "c": 4.549}, "sites": [["La", "2a", 0, 0, 0], ["La", "8h", 0.2939, 0.3683, 0], ["Sc", "8h", 0.0942, 0.5808, 0], ["Sn", "8h", 0.0589, 0.2503, 0]], "relaxed_in": "r²SCAN", "starting_structure": "a calculated one from the Alexandria database"}, "values": {"sites": {"Sn": {"isomer_shift_mm_per_s": 1.81, "quadrupole_splitting_mm_per_s": 0.34, "Vzz_1e21_V_per_m2": -3.62, "asymmetry": 0.96, "Vzz_axis": "at right angles to c (towards a neighbouring Sc)", "contact_hyperfine_field_T": null}}}, "ground_state": {"method": "r²SCAN", "program": "dft", "energy_above_hull_meV_per_atom": 36, "magnetic_order": "ferromagnetic", "kind_of_order_is_decided_in_this_method": false}, "notes_on_the_results": {"notes": ["At Sn the calculation gives a contact hyperfine field of −5.9 T, counted as positive along the crystal's net spin moment.", "By Löwdin's projections, Sn's valence shell holds 1.40 s and 3.36 p electrons, of which the p orbital along the axis of Vzz holds 1.14 electrons, and the two across it 1.11 each on average. These counts move charge from anions to cations, so they compare only between sites with like neighbours, and to about 0.03 electron. In our tests an imbalance of under 0.2 electron followed the gradient poorly. In a few test crystals an s electron was worth about +3.6 mm/s of shift, and a p electron −0.4.", "The remaining notes are on the crystal's structure and ground state.", "The magnetic order is undecided, since the lowest states are too close to rank with confidence."]}, "run_times": {"this_property": ["r²SCAN single point with electric field gradients, 2 runs (13 atoms, spin-polarised): 60 s (324 k-points) and 93 s (648 k-points) on 16 vCPUs (AMD EPYC).", "r²SCAN single point (13 atoms, 324 k-points, spin-polarised): 72 s on 16 vCPUs (AMD EPYC).", "Together these used 60 vCPU-minutes."]}}